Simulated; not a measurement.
{"formula": "HfTiSi2", "space_group": "P2_1/m", "property": "orbital make-up of the electronic states", "method": {"name": "r²SCAN, with Löwdin's projections of the states", "program": "our DFT code", "known_error": "In our tests on 61 crystals, our DFT code and VASP agreed within 0.05 eV on a centre and 1 point on a share nine times in ten, but another choice of orbitals often changes a share by 10 to 60% of itself, and typically moves a centre by 0.1 eV, or by 0.3 for an early metal's d and 0.7 for a metal's p."}, "notes": ["Our DFT code projects the states on free atoms' orbitals, made orthogonal by Löwdin's method, and our own script averages over energy, so counts and shares are approximate.", "A shell's centre is the mean energy of the middle 80% of its filled states, over all its element's atoms, and its marks are the means around their 10% and 90% points. Its count includes its share of the bonds, so a formally empty shell has one too.", "Energies are from the Fermi level, and states are counted down to −17 eV. A shell may have gaps between its marks, so its centre is a mean and needn't be a level. Weight in a distant band can pull a mark far out, and the centre too.", "Densities of states are of both spins, and are converged to about 5%, except beside narrow peaks and in dips. Those at the Fermi level are averaged over about 0.1 eV, so beside a steep edge they take in its tail.", "The rest of the states lies in shells that aren't named, such as most elements' outer s, or in no orbital, as between the atoms. Most metals' empty p shells aren't projected on, so their neighbours' counts and shares take in part of that weight.", "These states are calculated without spin–orbit coupling, which would split Hf 5d."], "structure": {"cell": {"a": 5.121, "b": 3.698, "c": 6.719, "beta": 90.94}, "sites": [["Hf", "2e", 0.1286, 0.25, 0.1772], ["Ti", "2e", 0.3736, 0.25, 0.6763], ["Si", "2e", 0.637, 0.25, 0.0493], ["Si", "2e", 0.8515, 0.25, 0.5365]], "relaxed_in": "r²SCAN", "starting_structure": "a calculated one from the Open Quantum Materials Database"}, "values": {"filled_shells": {"Hf 5d": {"electrons_per_atom": 3.4, "centre_eV": -2.8, "lower_mark_eV": -7.4, "upper_mark_eV": -0.7}, "Ti 3d": {"electrons_per_atom": 3.0, "centre_eV": -1.96, "lower_mark_eV": -5.3, "upper_mark_eV": -0.5}, "Si 3p": {"electrons_per_atom": 2.9, "centre_eV": -4.05, "lower_mark_eV": -8.1, "upper_mark_eV": -1.8}}, "states_at_the_fermi_level_per_eV_per_atom": 0.23, "mean_states_per_eV_per_atom_in_ranges_from_the_fermi_level": {"−1.5 to 0 eV": 0.48, "−0.3 to 0 eV": 0.25, "0 to 0.3 eV": 0.29, "0 to 1.5 eV": 0.56}, "shares_at_the_fermi_level_percent": {"Ti 3d": 51, "Hf 5d": 31, "Si 3p": 11, "the rest": 7}, "states_at_the_fermi_level_per_eV_per_atom_of_its_element": {"Hf 5d": 0.28, "Ti 3d": 0.46, "Si 3p": 0.049}}, "ground_state": {"method": "r²SCAN", "program": "our DFT code", "energy_above_hull_meV_per_atom": 23, "magnetic_order": "none"}, "notes_on_the_results": {"notes": ["Within 1.5 eV of the Fermi level the density of states, per eV and atom and averaged over about 0.1 eV, is highest (0.87) at the upper end of that range. Within 1.5 eV of the Fermi level it is lowest (0.19) at −0.05 eV.", "The remaining notes are on the crystal's structure and ground state.", "Another structure of this formula, one from OQMD in space group Pmn2_1, lies 12 meV per atom below the crystal."]}, "run_times": {"this_property": ["Our DFT code, r²SCAN single point with density of states (8 atoms, 420 k-points, 2,340-point k-mesh for the density of states): 24 s on 16 vCPUs (AMD EPYC)."]}}